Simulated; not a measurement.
{"formula": "La6MoO12", "space_group": "R-3", "property": "point defect", "of": {"defect": "F on O's site", "site": ["O", "18f", 0.0403, 0.1754, 0.8939]}, "method": {"name": "r²SCAN supercell at one k-point, searched from several starting structures in PBEsol, corrected for its size, and set against HSE06's band edges", "program": "VASP 6.6.1, with our DFT code for the band edges and the permittivity, and pydefect 0.10.1 for the correction", "known_error": "Twenty donors' levels were 0.15 eV from measured ones on average, but the seven deeper than 0.1 eV were 0.4 off and the worst 1.4; formation energies were 0.5 eV off for Schottky and Frenkel pairs, nearly all in halides, and a like calculation of neutral oxygen vacancies was 0.8 eV off."}, "notes": ["Only the nearest neighbours are listed, so longer bonds may be left out. In such a compound of Mo, HSE06's gap may be too wide as well as too narrow, and the levels' depths err with it. The edges' error also passes into the formation energies of charged states, and of those with a shallow or localised carrier.", "The remaining notes are on the crystal's structure and ground state.", "The gap in r²SCAN is typically 20 to 30% too narrow, by our tests."], "caution": "Some of these results are doubtful; see the notes after them.", "values": {"host_band_gap_eV": 3.72, "stable_charges": [1, 0], "further_charges_may_be_stable": true, "transition_levels": [{"charges": "+1/0", "above_valence_band_eV": 2.66, "below_conduction_band_eV": 1.06, "kind": "electron localised at the defect"}], "formation_energy_with_fermi_level_at_valence_band_top_eV": {"+1": -2.48, "0": 0.18}, "formation_energy_with_fermi_level_in_mid_gap_eV": -0.62, "growth_for_these_energies": {"favours_the_defect": "most", "chemical_potentials_from_elements_at_0_K_eV": {"F": -4.74, "O": -2.94}, "in_equilibrium_with": ["the phases into which the crystal would decompose, in its place", "solid La₂O₃ from the Materials Project", "solid La₂MoO₆ from the Materials Project", "solid LaOF from the Materials Project", "solid La₄Mo₂O₁₁ from the Materials Project"]}, "unpaired_electrons": {"+1": 0, "0": 1}, "capture_of_a_carrier": {"charge_before": 0, "captures": "hole", "zero_phonon_line_eV": 2.66, "relaxation_energy_eV": 0.96, "mean_phonon_energy_meV": 66, "huang_rhys_factor": 14.7, "classical_barrier_to_nonradiative_capture_eV": 0.75, "emission_peak_if_radiative_eV": 1.7, "emission_width_at_300_K_eV": 0.64}}, "structure": {"cell": {"a": 10.294, "c": 9.939}, "sites": [["La", "18f", 0.0482, 0.2566, 0.6486], ["Mo", "3a", 0, 0, 0], ["O", "18f", 0.0375, 0.2277, 0.4046], ["O", "18f", 0.0403, 0.1754, 0.8939]], "relaxed_in": "r²SCAN", "starting_structure": "a calculated one from the Alexandria database"}, "ground_state": {"method": "r²SCAN", "program": "our DFT code", "energy_above_hull_meV_per_atom": 8, "magnetic_order": "none"}, "notes_on_the_results": {"notes": ["Charges from +1 to −1 were calculated, in a supercell of 57 atoms whose images lie 9.9 Å apart. There, at one mean-value k-point, away from Γ, VASP relaxed ten defect structures with PBEsol, and then, with r²SCAN, the best at each charge that the defect held. A relaxation stops, often at its first step in the second functional, once it is predicted to gain under 4 meV more in the first or 8 meV in the second, and that gain is counted. One that runs out of steps may have up to 50 meV left. The size correction (after Kumagai and Oba) uses a static permittivity of 22 to 36 by axis. Of two sites it is on the one that is lowest at a charge of +1, by 0.10 eV in PBEsol. Its other charges were started only there, and on another site its levels may differ.", "Aligned by the mean electrostatic potential, HSE06's valence-band top lies 0.66 eV below r²SCAN's, and its conduction-band bottom 0.29 eV above r²SCAN's, whose gap is 2.78 eV with the supercell's settings. Unless it is said below, a deep level stays put while those edges move, so its depth changes by that edge's shift.", "At the level (+1/0) the electron is localised on a single Mo (one with 1 F and 5 O neighbours). Its energy is taken from the orbital that it fills, in the distorted cell with that orbital empty, since r²SCAN would spread it out, and moves with the conduction-band bottom from r²SCAN to HSE06. It isn't known whether the defect can turn negative, since no starting structure put a second electron into the first one's distortion.", "At a charge of +1, it has 1 Mo at 2.44 Å, 3 La at 2.52 to 2.68 Å and 2 O at 2.71 Å, where O had 1 Mo at 1.95 Å, 3 La at 2.57 to 2.76 Å and 2 O at 2.67 Å. At a charge of 0 the defect has the localised electron. 71% of its orbital is on one Mo, with 23% in all on three O nearby. The Mo's 5 bonds to O, of 1.79 to 1.91 Å, change by between −0.01 and +0.14 Å, and its bond to F, of 2.44 Å, shortens by 0.08 Å.", "These energies put the crystal 8 meV per atom above its competing phases of other formulas, which is within the functional's error, so it is taken as level with them, which narrows the chemical potentials' range or fixes them.", "At a charge of 0 the defect can capture a hole from the valence-band top, which frees 2.66 eV. The atoms then move, by 2.3 amu^½ Å in mass-weighted distance, and give 0.96 eV to phonons, so the emission peaks at 1.70 eV. Of that relaxation, 0.32 eV is the correction for the cell's size, mostly for the ions' polarisation beyond it. The motion and its forces are only those within the cell. By the forces that set off that motion, the phonons' mean energy is 66 meV, and so the Huang–Rhys factor is 15. That makes the band 0.59 eV wide at half its height in the cold, and 0.64 eV at 300 K. The two states' parabolas cross 0.75 eV up, which is the classical barrier to capture without light. Any error in HSE06's gap passes into these energies. Stiff modes rule the phonons' mean energy, so the Huang–Rhys factor is a lower bound. The hole is taken from its band's edge, though by this method it first traps itself in this crystal, by 0.69 eV, which would lower the zero-phonon line by as much. In our tests in GaN, this method's emission peaks were 0.15 to 0.9 eV too low.", "At a charge of −1 the extra electrons spread widely from each of the search's usual starting structures that settled in PBEsol, whose conduction band lies too low. A DX centre isn't ruled out.", "By this method an electron also traps itself in the perfect crystal, by 0.79 eV, so no more than the rest of its depth binds it to the defect.", "F₂ and O₂ are taken as no richer than at 1000 K and 1 bar, and all else is at 0 K. With the Fermi level less than 2.48 eV above the valence-band top its energy is below zero, so it would form until it had pushed the Fermi level back."]}, "run_times": {"this_property": ["Our DFT code, r²SCAN single point (19 atoms, 54 k-points): 9 s on 4 vCPUs (Intel Xeon 6975P-C).", "Our DFT code, HSE06 single point with band energies (19 atoms, 54 k-points, bands at 2 k-points): 2.5 min on 16 vCPUs (AMD EPYC).", "Our DFT code, r²SCAN single point with band energies (19 atoms, 81 k-points, bands at 4 k-points): 19 s on 4 vCPUs (Intel Xeon Platinum 8488C).", "Our DFT code, r²SCAN DFPT Γ-point phonons, permittivity and Born charges with their ground state (19 atoms, 54 k-points, further k-points of its own for the field's response): 2.0 min on 4 vCPUs (Intel Xeon 6975P-C).", "pydefect, finite-size charge corrections, 14 runs: 2 to 3 s each on 4 vCPUs (AMD EPYC), summing to 41 s.", "Its runs, timed or not, include those on the perfect crystal, and any on an element, but not those behind its hull of competing phases."]}}